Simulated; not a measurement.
{"material": "amorphous Sr₀.₉Hf₀.₁O₁.₁ on Si", "family": "amorphous insulators on silicon, germanium and other cubic channels", "design": {"channel": "Si", "host": "Sr", "guest": "Hf", "share": 0.1, "nitrogen": 0}, "what": "band alignment of amorphous Sr₀.₉Hf₀.₁O₁.₁ and Si(001), as the mean of 9 stacks", "method": "A stack is periodic, with two abrupt interfaces on Si(001), and has no native oxide, interlayer or hydrogen. No fixed charge is added. The insulator has just enough extra anions to take the electrons of the faces' cut bonds. The insulator was melted and quenched between the faces by the learned potential PET-MAD, with every mass set to 25 u, under restraints that keep the channel whole, its back bonds free of anions, the anions apart and the film unpolarised. Then r²SCAN relaxed it for up to about eight steps at one k-point, with the channel's inner planes held, and lined up the two sides by the potentials at their atoms. The insulator's edges are medians over 5 cells of the glass alone, which PET-MAD quenched and r²SCAN relaxed. They are from PBE0 with 1/ε∞ of exact exchange, in one snapshot of PET-MAD's zero-point and 300 K vibrations. The channel's edges are HSE06's at r²SCAN's lattice, with the valence edge raised as spin–orbit coupling raises r²SCAN's. The code is our DFT code, but for the channel's lattice and spin–orbit shift and the glass's ε∞, which are VASP's. VASP is version 6.6.1, in our patched build r9 for the channel, and our patched build r10 for the permittivity. Stacks and cells of the glass are tested by their structures, with limits of our own, and those that fail are left out of the means. A stack fails if no chain of bonds leads through its insulator, if it holds a molecule of N₂, or if it partly crystallised. A cell of the glass fails for either of the last two reasons, and also counts as partly crystallised if neighbouring cations' bond-order vectors q₆ overlap by over 0.5 on average. One with a bond between two anions is also run in r²SCAN on 2×2×2 k-points, and fails unless it has a gap of at least 0.5 eV there. Any that fail several tests are counted under only one. The method's own check against measurements was made without these tests. PET-MAD gives forces in two ways, as the gradient of its energy and by a quicker direct prediction, which needn't agree with it. The glass alone was quenched with the gradient. The stacks, and the glasses in the method's own check against measurements, were quenched with the direct forces. On average, the middles of the stacks' films are 96% as dense as the glass. In 1 of the 9 stacks that count, the potential bends inside the channel as if that had lost electrons to the film. The optical permittivity is from r²SCAN in VASP.", "check_against_measurements": {"summary": "This method failed its check, against internal photoemission from one group on 12 channels and photoemission from seven groups on silicon. Between channels, a change in the insulator's conduction edge over the channel's valence edge was 0.68 eV off (root mean square), where 0.5 was allowed and predicting no change gives 0.70. A change of insulator was 0.69 eV off for electrons, against 0.64, and 0.87 for holes, against 0.92. Without silica, both were about twice as far off as predicting no change. Against internal photoemission, the conduction edges of insulators other than silica lay 0.5 eV too low on silicon, on average, and 0.5 eV too high on germanium. Barriers for holes were 0.7 eV too high on average, and Al₂O₃'s and HfO₂'s on silicon 0.9 to 2.3 eV too high. Nine of the alloy channels weren't compared, SiGe among them. The channel's gap, which the barrier for electrons subtracts, is unchecked, as are the density, the permittivity and the bonds.", "properties": {}}, "caveats": ["The potential feels no long-range field, and it sets where the ions near the interface end up, and so the interface's dipole. Melting eight pairs again in r²SCAN moved their mean barriers by up to 0.7 eV, and the standard errors leave that out.", "A stack has a gap if r²SCAN gives it over 0.3 eV at its one k-point. The others are averaged in, and the mean is unsound if they are the majority.", "By our own rule, a cell is partly crystallised if its cations' strongest Bragg peak is over half a perfect crystal's. Glassy ones have 0.15 to 0.4 of it, and some lie between.", "The hybrid's gaps of these glasses can miss those of real films by about 2 eV either way. Silica's is 9.9 eV against a measured 8.9 (Afanas'ev and Stesmans, 2000)."], "percent_of_stacks_with_a_gap": 88.889, "channel_gap_ev": 1.117, "values": {"electron_barrier_ev": 1.198, "hole_barrier_ev": 2.282, "insulator_gap_ev": 4.598, "density_g_cm3": 4.689, "optical_permittivity": 3.3}, "standard_errors_of_sampling": {"electron_barrier_ev": 0.176, "hole_barrier_ev": 0.157, "insulator_gap_ev": 0.096, "density_g_cm3": 0.024, "optical_permittivity": 0.011}, "standard_deviation_between_stacks_ev": 0.464, "with_the_glass_edges_from": {"r2scan": {"electron_barrier_ev": 0.562, "hole_barrier_ev": 1.033}, "hse06": {"electron_barrier_ev": 0.796, "hole_barrier_ev": 1.736}, "dielectric_dependent_pbe0_at_rest": {"electron_barrier_ev": 1.265, "hole_barrier_ev": 2.455}}, "tests_of_the_structures": {"stacks": {"calculated": 10, "passed": 9, "partly_crystallised": 1}, "cells_of_the_glass": {"calculated": 6, "passed": 5, "partly_crystallised": 1}}, "definitions": "The barrier for holes is the channel's valence edge less the insulator's, and that for electrons is the insulator's conduction edge less the channel's. By our own rule, the glass's valence edge passes over one filled level for every 20 anions, which in oxides usually puts it 0.2 to 0.7 eV under the highest, and with nitrogen can put it further. Its conduction edge passes over up to as many empty levels that are spread over fewer than ten atoms.", "run_times": ["r²SCAN and HSE06 on the channel's crystal in our DFT code (8 atoms): 26 s on 16 vCPUs (Intel Xeon).", "melt and quench of the insulator on the channel with PET-MAD, 10 runs (213 atoms): 531 to 1,423 s each on 16 vCPUs (AMD EPYC, Intel Xeon).", "r²SCAN relaxation of the stack in our DFT code, 10 runs (213 atoms): 207 to 408 s each on 16 vCPUs (AMD EPYC, Intel Xeon).", "melt, quench and vibrations of the glass with PET-MAD, on its energy's gradient, 6 runs (101 atoms): 2,494 to 2,676 s each on 4 vCPUs (AMD EPYC).", "r²SCAN relaxation of the glass in our DFT code, 6 runs (101 atoms): 129 to 634 s each on 16 vCPUs (AMD EPYC, Intel Xeon).", "levels of the glass in our DFT code, once with HSE06 and twice with dielectric-dependent PBE0, 6 runs (101 atoms): 382 to 730 s each on 16 vCPUs (AMD EPYC, Intel Xeon)."]}